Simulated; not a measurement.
{"formula": "La2Ir4AlGe3", "space_group": "P-4m2", "property": "relaxed structure and formation energy", "method": {"name": "r²SCAN", "program": "dft", "known_error": "On alloys and other crystals with few anions or none in our tests, it missed measured formation enthalpies by 0.05 eV per atom and volumes by 1.5% on average. Its competing phases and elements may have used any of our builds. Put on one zero, their energies agreed within 0.13 meV per atom in nine of ten, but about one magnetic run in fifty ended in another state."}, "notes": ["A learned potential took the relaxation's first steps, and DFT finished it. No distortion of lower symmetry was looked for, except any that an order of spins or orbitals brings, so the crystal may be unstable against one.", "The values with spin–orbit coupling rest on a further run, with no atom moved. All the others leave it out.", "The hull is built from a list of measured and predicted phases of these elements, in the same method. Most of those were relaxed by a learned potential and then loosely by DFT, which in a few left the potential's cell as it was.", "In our tests the cohesive energies of 22 transition metals missed by 0.4 eV per atom on average, and a compound carries its elements' errors in proportion.", "The states at the Fermi level are averaged over about 0.1 eV.", "A label such as Ir1 counts that element's sites, in the structure's order.", "The formation energy is relative to double hcp La, fcc Ir, fcc Al and diamond Ge.", "Our list of phases has no other structure of this formula, so none was compared."], "structure": {"cell": {"a": 4.239, "c": 10.389}, "sites": [["La", "2g", 0, 0.5, 0.2519], ["Ir", "1a", 0, 0, 0], ["Ir", "1b", 0.5, 0.5, 0], ["Ir", "2g", 0, 0.5, 0.632], ["Al", "1c", 0.5, 0.5, 0.5], ["Ge", "1d", 0, 0, 0.5], ["Ge", "2g", 0, 0.5, 0.872]], "relaxed_in": "r²SCAN", "before_relaxation": {"source": "a calculated one from the Alexandria database", "space_group": "P-4m2", "cell": {"a": 4.266, "c": 10.441}, "sites": [["La", "2g", 0, 0.5, 0.2524], ["Ir", "1a", 0, 0, 0], ["Ir", "1b", 0.5, 0.5, 0], ["Ir", "2g", 0, 0.5, 0.6315], ["Al", "1c", 0.5, 0.5, 0.5], ["Ge", "1d", 0, 0, 0.5], ["Ge", "2g", 0, 0.5, 0.871]]}}, "values": {"formation_energy_eV_per_atom": -0.904, "energy_above_hull_meV_per_atom": 27, "cohesive_energy_eV_per_atom": 6.06, "band_gap_eV": 0.0, "states_at_fermi_level_per_eV_per_atom": 0.64, "unenhanced_sommerfeld_coefficient_mJ_per_K2_per_mol_of_atoms": 1.51, "density_g_per_cm3": 11.49, "volume_Å3_per_atom": 18.67, "magnetic_order": "none", "formation_energy_with_spin_orbit_eV_per_atom": -0.895, "band_gap_with_spin_orbit_eV": 0.0, "states_at_fermi_level_with_spin_orbit_per_eV_per_atom": 0.57, "dimensions_of_bonding": 3, "is_polar": false, "nearest_neighbours_Å": {"Ir–Ge": 2.49, "Ir–Al": 2.52, "La–Ir": 3.23}, "neighbours": {"La": "8 Ir (4 at 3.23 and 4 at 3.37 Å), 6 Ge (4 at 3.26 and 2 at 3.34 Å) and 2 Al at 3.34 Å [1 more Ge at 3.95 Å]", "Ir1 and Ir2": "4 Ge at 2.50 Å, 4 Ir at 3.00 Å and 4 La at 3.37 Å", "Ir3": "3 Ge (1 at 2.49 and 2 at 2.52 Å), 2 Al at 2.52 Å and 4 La at 3.23 Å", "Al": "4 Ir at 2.52 Å, 4 Ge at 3.00 Å and 4 La at 3.34 Å [distorted cuboctahedron]", "Ge1": "4 Ir at 2.52 Å, 4 Al at 3.00 Å and 4 La at 3.34 Å [distorted cuboctahedron]", "Ge2": "5 Ir (1 at 2.49 and 4 at 2.50 Å) and 4 La at 3.26 Å"}, "lowest_mixture_of_other_formulas": [{"formula": "La3Ir4Ge4", "space_group": "Immm", "share_of_atoms": 0.55, "formation_energy_eV_per_atom": -0.922, "structure_is_by_analogy": true}, {"formula": "LaIr2Ge2", "space_group": "P4/nmm", "share_of_atoms": 0.25, "formation_energy_eV_per_atom": -0.869, "structure_is_from": "the Materials Project"}, {"formula": "IrAl", "space_group": "Pm-3m", "share_of_atoms": 0.2, "formation_energy_eV_per_atom": -1.037, "structure_is_from": "the Materials Project"}], "energy_above_that_mixture_meV_per_atom": 27}, "notes_on_the_results": {"notes": ["No lower state came from starting with parallel or opposed spins."]}, "run_times": {"relaxation_and_ground_state": ["The learned potential PET-MAD, first guess at the structure, which DFT may not use (10 atoms): 12 s on 4 vCPUs (AMD EPYC).", "r²SCAN single point, 8 runs (10 atoms): from 8 s (196 k-points, light settings) to 26 s (196 k-points, spin-polarised, light settings) on 4 vCPUs (AMD EPYC), summing to 2.4 min.", "r²SCAN single point, 4 runs (20 atoms, spin-polarised, light settings): from 16 s (98 k-points) to 38 s (108 k-points) on 16 vCPUs (AMD EPYC), summing to 98 s.", "r²SCAN relaxation (10 atoms, 196 k-points, 6 steps): 23 s on 4 vCPUs (AMD EPYC).", "r²SCAN single point with band energies (10 atoms, 256 k-points, bands at 126 k-points): 12 s on 16 vCPUs (AMD EPYC).", "r²SCAN single point with density of states (10 atoms, 147 k-points, 1,176-point k-mesh for the density of states): 21 s on 4 vCPUs (AMD EPYC).", "r²SCAN+SOC single point with density of states (10 atoms, 147 k-points, 1,176-point k-mesh for the density of states): 30 s on 16 vCPUs (AMD EPYC).", "Together these used 51 vCPU-minutes."]}}